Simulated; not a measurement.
{"title": "In in place of Ge, by its depth in Ge(001)-2×1, strained by −3.0% in its plane", "sort": "surface segregation", "process": "epitaxy on Ge from the vapour, or its doping, pretreatment or contamination", "equation": "In (deep) + Ge (shallow) → In (shallow) + Ge (deep)", "surface": "Ge(001)-2×1, strained by −3.0% in its plane: rows of dimers, four to a cell. It is clean.", "series": [{"series": "surface segregation, as the dopant changes (crystal: Ge; face: (001)-2×1; cover: none; strain: strained by −3.0% in its plane; in a cell of four dimers)", "what_changes": "the dopant", "here": "In"}, {"series": "surface segregation, as the strain changes (dopant: In; crystal: Ge; face: (001)-2×1; cover: none; in a cell of four dimers)", "what_changes": "the strain", "here": "strained by −3.0% in its plane"}, {"series": "surface segregation, as the crystal changes (dopant: In; face: (001)-2×1; cover: none; strain: strained by −3.0% in its plane)", "what_changes": "the crystal", "here": "Ge, in a cell of four dimers"}], "method": {"slab": "The slab has 14 atomic layers, and was built, before its strain, at the bulk's r²SCAN+rVV10 lattice constants. Its lowest two layers are held, as is the underside's ending of H. The top's reconstruction and cover were chosen, and weren't tested against others. The dopant was relaxed from the lattice's sites. No other form, such as an interstitial, was searched for. For this record DFT relaxed all but the 32 held atoms of the slab's 128 (InGe₁₁₁H₁₆), in a periodic cell of 10.97 by 10.97 Å at 90° (1.20 nm²) that is 32.5 Å high.", "dft": "Plane-wave PAW DFT in our DFT code, with a cutoff of 510 eV (around which the plane waves fade out), a 2×2 mesh of k-points shifted from Γ by 0.5 and 0.5 of a step, Gaussian smearing of 0.02 eV and a dipole correction. Structures were converged on r²SCAN+rVV10's own forces, to 0.03 eV/Å unless a doubt says otherwise, by our optimiser, in which a learned potential only chooses the next point. Each energy is then a single point with a search for lower electronic states, magnetic ones included. The values in HSE06-D3(BJ), rev-vdW-DF2 and RPBE are such single points on r²SCAN+rVV10's structures, and not those methods' own minima or saddles. RPBE has no dispersion term, so can put a state that dispersion binds, as it does a large adsorbed molecule, far too high.", "search": "Each slab was relaxed by DFT from the built lattice, with no search for rebuilt forms, so a lower form may exist."}, "known_errors": ["This sort of step missed our check against measurements. Against 6 measured segregation enthalpies on Si(001) and Ge(001), r²SCAN+rVV10 was off by 0.29 eV on average (53% of their mean size), and too low in 4. On the same structures the error was 0.30 eV (53%) in HSE06-D3(BJ), 0.26 eV (47%) in rev-vdW-DF2, 0.28 eV (51%) in RPBE. Of 9 differences over 0.3 eV between those cases, r²SCAN+rVV10 had the right sign in 8, and was off by 0.39 eV (72%) on average. The references are all one laboratory's, from growth that may not have reached equilibrium, and no compound was checked.", "On our structures, mostly of non-metals, VASP's single points repeated 133 of r²SCAN+rVV10's barriers to 0.008 eV on average (1% of their mean size), and 159 reaction energies to 0.012 eV (1%). A finer k-mesh moved such values by under 0.01 eV on average (under 1%), and by 0.17 eV at most.", "Segregation energies can depend more on the k-mesh than that average, where the dopant gives a carrier. A dopant can also give its carrier to the surface's own states, and its energy then needn't have levelled off by the deep reference's layer.", "Energies are electronic ones, extrapolated to no smearing, with no zero-point, thermal or entropy terms and no spin–orbit coupling. They hold for this slab and coverage, and the slab's size wasn't varied for this case."], "doubts": ["Some of these results are doubtful; see the notes after them."], "values": [{"quantity": "segregation energy to the top atomic layer", "definition": "The neutral slab's energy with the In atom there, less that with it in the ninth atomic layer, so it's negative where the shallower site is favoured. There is one In atom to 120 Å² of the face, so neither state is the dilute bulk's.", "eV": {"r²SCAN+rVV10": -1.1, "HSE06-D3(BJ)": -1.13, "rev-vdW-DF2": -0.99, "RPBE": -1.08}, "agreement": "The slab's 3 methods with dispersion agree on the sign, and span 0.14 eV, or 13% of r²SCAN+rVV10's value. RPBE, without dispersion, has the same sign as r²SCAN+rVV10."}, {"quantity": "segregation energy to the second atomic layer", "definition": "As for the value before, at this site.", "eV": {"r²SCAN+rVV10": -0.42, "HSE06-D3(BJ)": -0.38, "rev-vdW-DF2": -0.43, "RPBE": -0.48}, "agreement": "The slab's 3 methods with dispersion agree on the sign, and span 0.05 eV, or 12% of r²SCAN+rVV10's value. RPBE, without dispersion, has the same sign as r²SCAN+rVV10."}, {"quantity": "segregation energy to the third atomic layer (between the dimer rows)", "definition": "As for the value before, at this site.", "eV": {"r²SCAN+rVV10": -0.41, "HSE06-D3(BJ)": -0.4, "rev-vdW-DF2": -0.36, "RPBE": -0.43}, "agreement": "The slab's 3 methods with dispersion agree on the sign, and span 0.05 eV, or 12% of r²SCAN+rVV10's value. RPBE, without dispersion, has the same sign as r²SCAN+rVV10."}, {"quantity": "segregation energy to the third atomic layer (under a dimer row)", "definition": "As for the value before, at this site.", "eV": {"r²SCAN+rVV10": -0.46, "HSE06-D3(BJ)": -0.35, "rev-vdW-DF2": -0.42, "RPBE": -0.45}, "agreement": "The slab's 3 methods with dispersion agree on the sign, and span 0.11 eV, or 24% of r²SCAN+rVV10's value. RPBE, without dispersion, has the same sign as r²SCAN+rVV10."}, {"quantity": "segregation energy to the fourth atomic layer (between the dimer rows)", "definition": "As for the value before, at this site.", "eV": {"r²SCAN+rVV10": -0.22, "HSE06-D3(BJ)": -0.23, "rev-vdW-DF2": -0.16, "RPBE": -0.2}, "agreement": "The slab's 3 methods with dispersion agree on the sign, and span 0.07 eV, or 32% of r²SCAN+rVV10's value. RPBE, without dispersion, has the same sign as r²SCAN+rVV10."}, {"quantity": "segregation energy to the fourth atomic layer (under a dimer row)", "definition": "As for the value before, at this site.", "eV": {"r²SCAN+rVV10": -0.04, "HSE06-D3(BJ)": -0.04, "rev-vdW-DF2": -0.06, "RPBE": -0.1}, "agreement": "The slab's 3 methods with dispersion agree on the sign, and span 0.02 eV. RPBE, without dispersion, has the same sign as r²SCAN+rVV10."}, {"quantity": "segregation energy to the sixth atomic layer", "definition": "As for the value before, at this site.", "eV": {"r²SCAN+rVV10": -0.06, "HSE06-D3(BJ)": -0.06, "rev-vdW-DF2": -0.06, "RPBE": -0.07}, "agreement": "The slab's 3 methods with dispersion agree on the sign, and span 0.00 eV. RPBE, without dispersion, has the same sign as r²SCAN+rVV10."}], "notes": ["In HSE06-D3(BJ) the total moment of 8 of the states doesn't fit the number of electrons, since levels are partly filled over the k-points. A state with a gap may lie lower in that method."], "states": {"about": "All of these are r²SCAN+rVV10's, unless a key names another method. An atom's number is its place in the cell, and a bonded neighbour is any atom within about 1.3 times the sum of the covalent radii, which at a saddle can be a mere contact. Bader's charges are left out where their basins were doubtful, and on a slab with covalent bonds between like atoms, where their signs can mislead. Löwdin's are on another scale, and are too positive by the electrons that their orbitals miss, as their mean shows. A slab's gap and edges are those of the whole thin slab at its k-points, surface states and underside included, so they aren't the material's own. Those points omit Γ, so they can overstate even the slab's gap, and serve only to compare states. The dipole is the whole cell's, and is positive where its positive end is on top.", "each": [{"state": "In in the top atomic layer", "formula": "InGe₁₁₁H₁₆", "forms_relaxed_by_dft": 2, "bonded_neighbours_Å": {"In6": "Ge12 2.65, Ge13 2.65, Ge8 2.68"}, "loewdin_charges_e": {"In6": 0.29, "mean of all atoms": 0.03}, "gap_eV": {"r²SCAN+rVV10": 0.0, "HSE06-D3(BJ)": 0.0}, "dipole_e_Å": -0.1, "positions_Å": "In6 6.30 6.30 25.60; Ge8 8.16 8.15 26.21; Ge12 7.00 4.04 24.42; Ge13 4.04 7.00 24.42"}, {"state": "In in the second atomic layer", "formula": "InGe₁₁₁H₁₆", "forms_relaxed_by_dft": 4, "bonded_neighbours_Å": {"In12": "Ge6 2.58, Ge20 2.59, Ge4 2.63, Ge22 2.84"}, "loewdin_charges_e": {"In12": 0.13, "mean of all atoms": 0.03}, "gap_eV": {"r²SCAN+rVV10": 0.0, "HSE06-D3(BJ)": 0.0}, "dipole_e_Å": -0.25, "positions_Å": "Ge4 9.06 2.90 26.37; Ge6 6.33 6.10 25.32; In12 7.04 3.66 24.86; Ge20 5.51 2.66 23.03; Ge22 8.05 5.54 22.99"}, {"state": "In in the third atomic layer (between the dimer rows)", "formula": "InGe₁₁₁H₁₆", "forms_relaxed_by_dft": 2, "bonded_neighbours_Å": {"In20": "Ge9 2.56, Ge12 2.56, Ge26 2.60, Ge27 2.60"}, "loewdin_charges_e": {"In20": 0.09, "mean of all atoms": 0.03}, "gap_eV": {"r²SCAN+rVV10": 0.0, "HSE06-D3(BJ)": 0.0}, "dipole_e_Å": -0.21, "positions_Å": "Ge9 3.87 1.41 24.66; Ge12 7.11 4.07 24.66; In20 5.49 2.74 23.19; Ge26 6.85 1.33 21.49; Ge27 4.13 4.15 21.49"}, {"state": "In in the third atomic layer (under a dimer row)", "formula": "InGe₁₁₁H₁₆", "forms_relaxed_by_dft": 2, "bonded_neighbours_Å": {"In22": "Ge30 2.60, Ge28 2.60, Ge14 2.71, Ge12 2.71, Ge6 3.01, Ge5 3.02"}, "loewdin_charges_e": {"In22": 0.13, "mean of all atoms": 0.03}, "gap_eV": {"r²SCAN+rVV10": 0.0, "HSE06-D3(BJ)": 0.0}, "dipole_e_Å": -0.3, "positions_Å": "Ge5 10.27 4.93 25.29; Ge6 6.19 6.04 25.29; Ge12 6.86 3.84 24.80; Ge14 9.60 7.13 24.80; In22 8.23 5.49 23.14; Ge28 9.54 4.08 21.38; Ge30 6.92 6.90 21.38"}, {"state": "In in the fourth atomic layer (between the dimer rows)", "formula": "InGe₁₁₁H₁₆", "forms_relaxed_by_dft": 2, "bonded_neighbours_Å": {"In27": "Ge38 2.54, Ge35 2.55, Ge21 2.57, Ge20 2.57"}, "loewdin_charges_e": {"In27": 0.07, "mean of all atoms": 0.03}, "gap_eV": {"r²SCAN+rVV10": 0.0, "HSE06-D3(BJ)": 0.0}, "dipole_e_Å": -0.11, "positions_Å": "Ge20 5.54 2.69 23.19; Ge21 2.69 5.54 23.20; In27 4.15 4.15 21.60; Ge35 2.75 2.75 19.99; Ge38 5.52 5.52 19.96"}, {"state": "In in the fourth atomic layer (under a dimer row)", "formula": "InGe₁₁₁H₁₆", "forms_relaxed_by_dft": 2, "bonded_neighbours_Å": {"In30": "Ge40 2.52, Ge38 2.55, Ge22 2.60, Ge24 2.60"}, "loewdin_charges_e": {"In30": 0.07, "mean of all atoms": 0.03}, "gap_eV": {"r²SCAN+rVV10": 0.0, "HSE06-D3(BJ)": 0.0}, "dipole_e_Å": -0.2, "positions_Å": "Ge22 8.34 5.38 23.04; Ge24 5.37 8.34 23.04; In30 6.92 6.93 21.51; Ge38 5.45 5.45 20.05; Ge40 8.34 8.34 19.99"}, {"state": "In in the sixth atomic layer", "formula": "InGe₁₁₁H₁₆", "forms_relaxed_by_dft": 2, "bonded_neighbours_Å": {"In44": "Ge52 2.53, Ge54 2.53, Ge38 2.56, Ge36 2.56"}, "loewdin_charges_e": {"In44": 0.06, "mean of all atoms": 0.03}, "gap_eV": {"r²SCAN+rVV10": 0.0, "HSE06-D3(BJ)": 0.0}, "dipole_e_Å": -0.09, "positions_Å": "Ge36 8.23 2.61 20.17; Ge38 5.41 5.54 20.17; In44 6.85 4.10 18.63; Ge52 5.44 2.70 17.06; Ge54 8.29 5.54 17.12"}, {"state": "In in the ninth atomic layer", "formula": "InGe₁₁₁H₁₆", "forms_relaxed_by_dft": 2, "bonded_neighbours_Å": {"In70": "Ge59 2.52, Ge62 2.52, Ge77 2.54, Ge76 2.54"}, "loewdin_charges_e": {"In70": 0.05, "mean of all atoms": 0.03}, "gap_eV": {"r²SCAN+rVV10": 0.0, "HSE06-D3(BJ)": 0.0}, "dipole_e_Å": -0.04, "positions_Å": "Ge59 4.05 4.05 15.77; Ge62 6.91 6.91 15.82; In70 5.49 5.49 14.29; Ge76 6.91 4.07 12.73; Ge77 4.07 6.91 12.73"}]}, "notes_on_the_results": {"doubts": ["The slab is bonded otherwise in the state “In in the third atomic layer (under a dimer row)” than in “In in the ninth atomic layer” (Ge5–In22 and Ge6–In22 formed), so the energy between them includes that rebuilding."]}, "run_times": ["r²SCAN+rVV10 relaxation in our DFT code, with the learned potential PET-MAD choosing the steps, 18 runs (128 atoms): 347 to 3,467 s each on 32 vCPUs (AMD EPYC, Intel Xeon).", "r²SCAN+rVV10 single point in our DFT code, with a search for lower electronic states, 18 runs (128 atoms): 179 to 785 s each on 32 vCPUs (AMD EPYC, AMD EPYC 9755, Intel Xeon).", "rev-vdW-DF2 single point in our DFT code, with a search for lower electronic states, 8 runs (128 atoms): 136 to 501 s each on 32 vCPUs (AMD EPYC, Intel Xeon).", "RPBE single point in our DFT code, with a search for lower electronic states, 8 runs (128 atoms): 133 to 458 s each on 32 vCPUs (AMD EPYC, Intel Xeon).", "HSE06-D3(BJ) single point in our DFT code, with a search for lower electronic states, 4 runs (128 atoms): 601 to 1,123 s each on 60 vCPUs (AMD EPYC, Intel Xeon).", "HSE06-D3(BJ) single point in our DFT code, with a search for lower electronic states, 4 runs (128 atoms): 35 to 43 s each on one H100."]}